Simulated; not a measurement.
{"formula": "Sr2PtGe", "space_group": "P2_1/m", "property": "plasma frequency and Fermi velocity", "method": {"name": "r²SCAN", "program": "The DFT code and BoltzTraP2 26.3.1", "known_error": "In our tests on 28 metals, its plasma frequencies missed the measured ones by 13% in the median and were mostly too high, most of all in the magnets Fe and FeSn, at 1.7 and 2.6 times the measured."}, "notes": ["BoltzTraP2 interpolated the bands from 1860 irreducible k-points. The sums over the Fermi surface are at 300 K, without spin–orbit coupling. The plasma frequency is Drude's, unscreened. All electrons are taken to have one mean free path λ, which isn't calculated. Correlations that make electrons heavier are left out."], "structure": {"cell": {"a": 5.727, "b": 4.621, "c": 8.797, "beta": 101.54}, "sites": [["Sr", "2e", 0.2117, 0.25, 0.4303], ["Sr", "2e", 0.7238, 0.25, 0.9238], ["Pt", "2e", 0.1795, 0.25, 0.7726], ["Ge", "2e", 0.6768, 0.25, 0.2704]], "relaxed_in": "r²SCAN", "starting_structure": "a calculated one from the Alexandria database"}, "values": {"plasma_frequency_eV": 1.97, "rms_fermi_velocity_1e5_m_per_s": 4.13, "resistivity_times_mean_free_path_1e-16_ohm_m2": 60.7, "lowest_plasma_frequency_eV": 0.84, "highest_plasma_frequency_eV": 3.08, "resistivity_times_mean_free_path_along_best_axis_1e-16_ohm_m2": 28.2, "resistivity_times_mean_free_path_along_worst_axis_1e-16_ohm_m2": 193}, "ground_state": {"method": "r²SCAN", "program": "dft", "energy_above_hull_meV_per_atom": 21, "magnetic_order": "none"}, "notes_on_the_results": {"notes": ["The plasma frequency is 3.08 eV along b, 1.19 at 24° from [10−1] and 0.84 along [101], with a root mean square of 1.97. On their own k-mesh, these sums have 0.25 states per eV and atom at the Fermi level.", "The resistivity times λ is 28.2 × 10⁻¹⁶ Ω m² along b, 115 at 16° from [10−1] and 193 at 9° from [101], with a harmonic mean of 60.7."]}, "run_times": {"this_property": ["r²SCAN single point with band energies, 7 runs (8 atoms, 210 k-points): from 14 s (bands at 99 k-points) to 36 s (bands at 1,860 k-points) on 16 vCPUs (AMD EPYC), summing to 2.3 min.", "BoltzTraP2, band interpolation and Boltzmann transport, 4 runs (8 atoms, 4 bands): from 3 s (99 irreducible k-points) to 18 s (1,860 irreducible k-points) on 4 vCPUs (AMD EPYC), summing to 29 s.", "Together these used 39 vCPU-minutes."]}}